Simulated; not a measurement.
{"formula": "Mg15Fe", "space_group": "P-6m2", "property": "electric field gradients and quadrupole couplings", "method": {"name": "r²SCAN", "program": "dft", "known_error": "In our tests on 74 crystals, none a known magnet or with a U, 83 quadrupole couplings lay typically 10% from the measured ones, but small ones can be far off, and in four salts with nearly degenerate d orbitals Fe's Mössbauer splittings were mostly 1.6 to 3 times too large."}, "notes": ["The gradients are those of the magnetic state, whose order, uneven filling of the orbitals or slight distortion can give a site a gradient or an asymmetry that the structure's symmetry forbids. An NQR line leaves out the hyperfine field of that order, which would split it.", "The remaining notes are on the crystal's structure and ground state.", "r²SCAN puts the magnetic metals Cr, Fe and Co too low in energy beside many of their compounds, so one that has been made can seem unstable, most of all where that element is among its competing phases.", "r²SCAN can give a metal moments that are too large, or that the real one lacks, and can choose the wrong order."], "caution": "Some of these results are doubtful; see the notes after them.", "values": {"sites": null}, "structure": {"cell": {"a": 6.284, "c": 10.111}, "sites": [["Mg", "1a", 0, 0, 0], ["Mg", "2h", "1/3", "2/3", 0.2472], ["Mg", "3j", 0.5012, 0.4988, 0], ["Mg", "3k", 0.4987, 0.5013, 0.5], ["Mg", "6n", 0.8371, 0.1629, 0.2577], ["Fe", "1b", 0, 0, 0.5]], "relaxed_in": "r²SCAN", "starting_structure": "a calculated one from the Alexandria database"}, "ground_state": {"method": "r²SCAN", "program": "dft", "energy_above_hull_meV_per_atom": 75, "magnetic_order": "antiferromagnetic"}, "notes_on_the_results": {"notes": ["The gradients are for atoms at rest. Vzz is the tensor's principal value of largest size, in 10²¹ V/m², and η its asymmetry. C_Q is the size of eQVzz/h, for ²⁵Mg, which has spin 5/2 and Q = +199 mb (Stone, IAEA, INDC(NDS)-0833, 2021). A site's number counts its element's sites in the structure's order. None is given as a value, since a gradient at Mg didn't settle.", "The gradient at Mg1 didn't settle, since its Vzz of about −0.13 changes by 0.06 on a coarser mesh of k-points.", "At Mg2, Vzz = −0.038 along c and η = 0, so ²⁵Mg has C_Q = 0.183 MHz and its highest NQR line at 0.055 MHz. A coarser mesh of k-points changes it by 86%.", "At Mg3, Vzz = −0.050 along c and η = 0.22, so ²⁵Mg has C_Q = 0.239 MHz and its highest NQR line at 0.071 MHz. A coarser mesh of k-points changes it by 64%.", "At Mg4, Vzz = −0.53 at right angles to c (towards a neighbouring Fe) and η = 0.25, so ²⁵Mg has C_Q = 2.56 MHz and its highest NQR line at 0.758 MHz. A coarser mesh of k-points changes it by 11%.", "At Mg5, Vzz = −0.27 towards a neighbouring Fe and η = 0.24, so ²⁵Mg has C_Q = 1.30 MHz and its highest NQR line at 0.385 MHz. A coarser mesh of k-points changes it by 17%.", "Vzz at other sites: Fe −1.67.", "At another element's site that isn't called unsure, a coarser mesh of k-points may change the gradient by up to a quarter, or by 0.04 × 10²¹ V/m² where it is small."]}, "run_times": {"this_property": ["r²SCAN single point with electric field gradients, 2 runs (32 atoms, spin-polarised): 59 s (192 k-points) and 62 s (98 k-points) on 16 vCPUs (AMD EPYC)."]}}